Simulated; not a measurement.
{"formula": "KNa2GaO3", "space_group": "Pnma", "property": "elastic stiffness", "method": {"name": "r²SCAN, from the stresses under strains of about 1% with the atoms relaxed, at 0 K", "program": "dft", "known_error": "In our tests of r²SCAN on semiconductors and insulators without moments, the bulk modulus was typically 6% from the measured one (167 crystals), and the shear modulus 4%, mostly too high (57)."}, "notes": ["The constants are the independent ones, in Voigt's notation, with x along a and y in the plane of a and b.", "The first three moduli are a polycrystal's, as Hill's means of Reuss's and Voigt's bounds, and they give the sound speeds and the Debye temperature. The hydrostatic bulk modulus is a single crystal's, in the limit of zero pressure. The minimum conductivity is Cahill's estimate of what vibrations alone would carry in the same solid fully disordered, at high temperature, and isn't the crystal's.", "An elastically stable crystal can still have unstable vibrations.", "The remaining notes are on the crystal's structure and ground state.", "The gap in r²SCAN is typically 20 to 30% too narrow, by our tests."], "structure": {"cell": {"a": 6.486, "b": 6.131, "c": 10.15}, "sites": [["K", "4c", 0.1592, 0.25, 0.4653], ["Na", "8d", 0.0108, 0.0095, 0.769], ["Ga", "4c", 0.169, 0.25, 0.0103], ["O", "4a", 0, 0, 0], ["O", "4c", 0.2799, 0.25, 0.1753], ["O", "4c", 0.3289, 0.25, 0.8623]], "relaxed_in": "r²SCAN", "starting_structure": "a calculated one from the Materials Project"}, "values": {"bulk_modulus_GPa": 63.2, "shear_modulus_GPa": 37.4, "young_modulus_GPa": 93.7, "poisson_ratio": 0.25, "elastically_stable": true, "elastic_constants_GPa": {"C11": 117, "C12": 46.7, "C13": 35.4, "C22": 121, "C23": 39.3, "C33": 93.8, "C44": 36.6, "C55": 39.3, "C66": 41.8}, "density_g_per_cm3": 3.34, "hydrostatic_bulk_modulus_GPa": 62.5, "bulk_modulus_bounds_GPa": [62.5, 63.8], "shear_modulus_bounds_GPa": [37.2, 37.6], "universal_anisotropy_index": 0.07, "bulk_over_shear_modulus": 1.69, "young_moduli_along_x_y_z_GPa": [94.1, 94.5, 76.9], "linear_compressibilities_along_x_y_z_per_TPa": [4.73, 4.13, 7.15], "longitudinal_sound_speed_km_per_s": 5.82, "transverse_sound_speed_km_per_s": 3.35, "mean_sound_speed_km_per_s": 3.72, "debye_temperature_K": 455, "minimum_lattice_thermal_conductivity_W_per_m_K": 1.2}, "ground_state": {"method": "r²SCAN", "program": "dft", "energy_above_hull_meV_per_atom": 0, "magnetic_order": "none"}, "run_times": {"this_property": ["r²SCAN relaxation in a fixed cell for the elastic constants, 7 runs (28 atoms, 48 k-points): from 9 s (4 steps) to 35 s (5 steps) on 16 vCPUs, summing to 1.8 min."]}}